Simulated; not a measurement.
{"molecule": "Si(OMe)2", "what": "How dimethoxosilicon ionises, takes up an electron and breaks into ions, in the gas", "formula": "C2H6O2Si", "ligands": {"OMe": "methoxo"}, "about": "Each species is calculated as one molecule in vacuum, in its lowest form found. Molecules are chosen to fill series, and some have never been made.", "series": ["The ions of M(OMe)2, in the gas", "The ions of Si(OMe)X, in the gas", "The ions of SiX2, in the gas", "The ions of SiHₙ(OMe)2, in the gas", "The ions of SiH₂₋ₙ(OMe)ₙ, in the gas", "The ions of SiMeₙ(OMe)2, in the gas", "The ions of SiMe₂₋ₙ(OMe)ₙ, in the gas", "The ions of SiEt₂₋ₙ(OMe)ₙ, in the gas", "The ions of SiF₂₋ₙ(OMe)ₙ, in the gas", "The ions of SiCl₂₋ₙ(OMe)ₙ, in the gas", "The ions of SiBr₂₋ₙ(OMe)ₙ, in the gas", "The ions of SiI₂₋ₙ(OMe)ₙ, in the gas", "The ions of Si(NH2)₂₋ₙ(OMe)ₙ, in the gas", "The ions of Si(NMe2)₂₋ₙ(OMe)ₙ, in the gas", "The ions of Si(OH)ₙ(OMe)2, in the gas", "The ions of Si(OH)₂₋ₙ(OMe)ₙ, in the gas", "The ions of Si(OMe)ₙ, in the gas", "The ions of Si(OMe)₂₋ₙ(OEt)ₙ, in the gas", "Ions by the loss of OMe from M(OMe)2, in the gas", "Ions by the loss of OMe from Si(OMe)X, in the gas", "Ions by the loss of X from Si(OMe)X, in the gas", "Ions by the loss of X from SiX2, in the gas", "Ions by the loss of OMe from SiHₙ(OMe)2, in the gas", "Ions by the loss of OMe from SiMeₙ(OMe)2, in the gas", "Ions by the loss of OMe from Si(OH)ₙ(OMe)2, in the gas", "Ions by the loss of OMe from Si(OMe)ₙ, in the gas"], "method": {"program": "PySCF 2.15.1, with density fitting. Our own code converges most of its orbitals, by direct minimisation, moves the atoms, and does some of its sums in a faster order.", "structures": "Relaxed in ωB97X-D3(BJ) and def2-TZVP (def2-SVP on C and H past 12 atoms), with core potentials beyond Kr, and with diffuse s and p functions for an anion. Differences of its forces gave the harmonic vibrations. Hirshfeld's charges and spins rest on spherical, spin-restricted Hartree–Fock atoms in their ground configurations, with fractional fillings.", "search": "A neutral's shapes, conformers and spins were searched with the learned potential OrbMol-v2, and then with DFT. Each ion was relaxed in its likely spins, first in def2-SVP, from the neutral's structure, from forms that the potential proposed and, with up to 8 atoms, from stretched and bent ones. It's the lowest form that any start reached, even if its bonds changed. Other isomers weren't searched for, and may lie lower.", "energies": "Differences of single points on those structures, with all electrons and scalar relativity (X2C), in x2c-TZVPPall with diffuse s, p and d functions (on H, x2c-TZVPall with a diffuse s). Each electronic state is the lowest found in ωB97X-D3(BJ), and the other methods start from it. Open shells are unrestricted, and so is a singlet where that was found to lower it. The main method is ωB97M-V, whose VV10 term is added after convergence, and B2GP-PLYP is a double hybrid. Each species has the spin that is lowest in ωB97M-V, unless all three other functionals put another lower. PBE0, and r²SCAN more so, tend to spread a hole or an extra electron too widely, which makes such ions too stable. An anion counts only if it holds its electron, in ωB97M-V and at its own structure, since the energy of one that doesn't depends on the basis.", "CCSD(T)": "On BHandHLYP's determinant of the same state, in x2c-QZVPPall with diffuse s to f functions (on H, x2c-TZVPPall with diffuse s and p). The empty orbitals are cut to the natural ones with fillings over about 10⁻⁴, and MP2 adds the rest. The valence is correlated, with the outer core of groups 1 to 12 and the filled d shell of groups 13 and 14. It isn't extrapolated to a complete basis.", "shared_terms": "Every method's value includes the same spin–orbit shift, from two-component X2C with Boettger's screening, in a split-valence basis, with 30% exact and 70% non-collinear Slater exchange, whose spin part is scaled where a transition metal's spin would otherwise change. In tests that scaling itself lowered a state by up to 0.14 eV (2% of an ionisation energy), and which states had it isn't recorded. The shift can also miss much of a degenerate level's lowering, which matters most in small radicals of heavy metals. Adiabatic values and thresholds are for 0 K, with the same unscaled zero-point energies. Vertical ones have none. An affinity is positive where the anion lies below the neutral.", "neutrals_whose_search_was_refined_in_PBE0-D3(BJ)_in_dft": ["OCH3"]}, "checks_against_measurements": ["On 58 measured vertical ionisation energies of main-group molecules (all closed-shell, and mostly halides, hydrides and organics), ωB97M-V is off by a mean of 0.14 eV (1.3%), which passes the limit of 3% that was set beforehand, as do its trends. It had no case like this one, so this counts as unchecked.", "On 34 measured adiabatic ionisation energies of main-group molecules (mostly small hydrides, halides and alkyls, and none of Ga, In, Sn or Zn), ωB97M-V is off by a mean of 0.16 eV (1.6%), which passes the limit of 3% that was set beforehand, as do its trends. It had no case like this one, so this counts as unchecked.", "On 16 measured thresholds of dissociative ionisation (of halomethanes, three hydrides and three carbonyls), ωB97M-V is off by a mean of 0.25 eV (2.1%), which passes the limit of 3% that was set beforehand, as do its trends. It had no case like this one, so this counts as unchecked.", "Vertical affinities and the other thresholds have no check of their own."], "check_of_the_search": "120 of these molecules, of up to 25 atoms, were drawn at random and calculated again from other starts, with twice the search. Of 63 main-group ones, 59 kept their ionisation energies and adiabatic affinity within 0.05 eV (about 0.5% of an ionisation energy), and in 1 a value changed by over 0.2 eV or only one search found the ion. Of 57 with a transition metal, 54 kept their ionisation energies and adiabatic affinity within 0.05 eV (about 0.5% of an ionisation energy), and in none a value changed by over 0.2 eV or only one search found the ion.", "check_in_a_second_code": "Psi4 1.11 repeated ωB97M-V's single points for 56 small molecules drawn at random, from its own first guess and with no search for the electronic state. Of 99 adiabatic ionisation energies and affinities, 88 agree within 0.02 eV (about 0.2% of an ionisation energy, or 1% of an affinity), and 9 differ by over 0.1 eV. In 8 of those Psi4's total energies are the higher, as they would be if it stopped in a higher state. The median difference is 0.3 meV. ", "ionisation": {"vertical_ionisation_energy": {"eV": {"ωB97M-V": 9.24, "PBE0-D3(BJ)": 9.05, "r²SCAN-D4": 8.9, "B2GP-PLYP-D3(BJ)": 9.09, "CCSD(T)": 9.25}, "agreement": "They agree on its sign, and span 0.35 eV (4% of ωB97M-V's).", "of_which_eV": {"spin–orbit": 0.0}}, "adiabatic_ionisation_energy": {"eV": {"ωB97M-V": 8.6, "PBE0-D3(BJ)": 8.42, "r²SCAN-D4": 8.27, "B2GP-PLYP-D3(BJ)": 8.43, "CCSD(T)": 8.6}, "agreement": "They agree on its sign, and span 0.33 eV (4% of ωB97M-V's).", "of_which_eV": {"zero-point": 0.0, "spin–orbit": 0.0}}, "the_ion's_relaxation_from_the_neutral's_structure_in_ωB97M-V_eV": -0.64, "the_orbital_that_is_emptied_in_ωB97M-V": {"percent_on": {"Si 3s": 40, "Si 3p": 27, "O 2p": 22, "C 2p": 4}, "rms_radius_Å": 1.6, "without_that_electron_it_is_a": "doublet"}}, "attachment": {"notes": ["At the neutral's structure, Si(OMe)2⁻ isn't bound in these calculations, so no vertical affinity is given.", "The lowest form found of Si(OMe)2⁻ doesn't hold its electron in ωB97M-V."]}, "breaking": {"a_threshold_is": "The least energy that an electron has to bring, for two parts at rest in their lowest forms. An ion can appear later than that, since no barrier or rate of breaking is calculated, and attachment happens only at the molecule's resonances, which aren't calculated either. A negative threshold means that the step gives out energy. To break a bond into neutrals or an ion pair, an electron usually has to excite the molecule first, which can take several eV more than the energy given. Only the breaks that are listed were calculated, and another, such as one within a ligand or the loss of H2 or HX, may need less.", "breaks": [{"parts": [{"species": "Si(OMe)", "name": "methoxosilicon", "spins": {"Si(OMe)": "doublet", "Si(OMe)⁺": "singlet", "Si(OMe)⁻": "triplet"}, "in_ωB97M-V_eV": {"adiabatic ionisation energy": 6.03, "adiabatic electron affinity": 0.36}}, {"species": "OCH3", "name": "methoxy radical", "spins": {"OCH3": "doublet", "OCH3⁺": "singlet", "OCH3⁻": "singlet"}, "in_ωB97M-V_eV": {"adiabatic ionisation energy, to OCH3⁺ (rearranged)": 7.17, "adiabatic electron affinity": 1.46}, "notes": ["OCH3⁺ has 1 stretched or broken C–H bond (1.89 Å) and 1 new O–H contact at a bonding distance (0.98 Å).", "In the search's def2-SVP, the lowest form with the neutral's bonds is a triplet 3.5 eV higher, which may not be a minimum."]}], "thresholds": [{"bond dissociation energy at 0 K": "Si(OMe)2 → Si(OMe) + OCH3", "eV": {"ωB97M-V": 4.81, "PBE0-D3(BJ)": 4.53, "r²SCAN-D4": 4.52, "B2GP-PLYP-D3(BJ)": 4.77, "CCSD(T)": 4.83}, "agreement": "They agree on its sign, and span 0.31 eV (6% of ωB97M-V's).", "of_which_eV": {"zero-point": -0.18, "spin–orbit": 0.0}}, {"dissociative ionisation": "e⁻ + Si(OMe)2 → Si(OMe)⁺ + OCH3 + 2 e⁻", "eV": {"ωB97M-V": 10.83, "PBE0-D3(BJ)": 10.89, "r²SCAN-D4": 10.9, "B2GP-PLYP-D3(BJ)": 10.92, "CCSD(T)": 11.04}, "agreement": "They agree on its sign, and span 0.21 eV (2% of ωB97M-V's).", "of_which_eV": {"zero-point": -0.16, "spin–orbit": 0.0}, "dissociation_energy_of_Si(OMe)2⁺_into_these_in_ωB97M-V_eV": 2.23}, {"dissociative ionisation": "e⁻ + Si(OMe)2 → Si(OMe) + OCH3⁺ (rearranged) + 2 e⁻", "eV": {"ωB97M-V": 11.98, "PBE0-D3(BJ)": 11.9, "r²SCAN-D4": 11.96, "B2GP-PLYP-D3(BJ)": 11.95, "CCSD(T)": 11.97}, "agreement": "They agree on its sign, and span 0.08 eV (1% of ωB97M-V's).", "of_which_eV": {"zero-point": -0.07, "spin–orbit": 0.0}, "dissociation_energy_of_Si(OMe)2⁺_into_these_in_ωB97M-V_eV": 3.38}, {"dissociative attachment": "e⁻ + Si(OMe)2 → Si(OMe)⁻ + OCH3", "eV": {"ωB97M-V": 4.44, "PBE0-D3(BJ)": 3.97, "r²SCAN-D4": 3.89, "B2GP-PLYP-D3(BJ)": 4.39, "CCSD(T)": 4.37}, "agreement": "They agree on its sign, and span 0.55 eV (12% of ωB97M-V's).", "of_which_eV": {"zero-point": -0.22, "spin–orbit": 0.0}}, {"dissociative attachment": "e⁻ + Si(OMe)2 → Si(OMe) + OCH3⁻", "eV": {"ωB97M-V": 3.34, "PBE0-D3(BJ)": 3.16, "r²SCAN-D4": 3.14, "B2GP-PLYP-D3(BJ)": 3.27, "CCSD(T)": 3.29}, "agreement": "They agree on its sign, and span 0.20 eV (6% of ωB97M-V's).", "of_which_eV": {"zero-point": -0.21, "spin–orbit": 0.0}}, {"ion pair": "e⁻ + Si(OMe)2 → Si(OMe)⁺ + OCH3⁻ + e⁻", "eV": {"ωB97M-V": 9.37, "PBE0-D3(BJ)": 9.51, "r²SCAN-D4": 9.51, "B2GP-PLYP-D3(BJ)": 9.42, "CCSD(T)": 9.5}, "agreement": "They agree on its sign, and span 0.14 eV (1% of ωB97M-V's).", "of_which_eV": {"zero-point": -0.19, "spin–orbit": 0.0}}]}], "notes": ["In ωB97M-V the lowest dissociative ionisation here is e⁻ + Si(OMe)2 → Si(OMe)⁺ + OCH3 + 2 e⁻, at 10.83 eV. It's the lowest in the other methods too.", "In ωB97M-V the lowest dissociative attachment here is e⁻ + Si(OMe)2 → Si(OMe) + OCH3⁻, at 3.34 eV. It's the lowest in the other methods too."]}, "structures": [{"species": "Si(OMe)2", "spin": "singlet", "spins_relaxed": ["singlet", "triplet"], "starts_relaxed": {"by the learned potential": 38, "by DFT": 3}, "in_ωB97X-D3(BJ)": {"parts": [{"part": "Si", "count": 1, "Hirshfeld_charge_e": 0.3}, {"part": "OMe", "count": 1, "distances_Å": {"Si–O": 1.636}, "Hirshfeld_charge_e": -0.15}, {"part": "OMe", "count": 1, "distances_Å": {"Si–O": 1.659}, "Hirshfeld_charge_e": -0.15}], "angles_degrees": {"O–Si–O": [101]}, "zero_point_energy_eV": 2.33, "atoms_Å": "Si 0.000 0.000 0.000; C -1.261 -0.130 2.481; O -1.236 0.040 1.070; H -0.258 -0.303 2.876; H -1.684 0.768 2.936; H -1.900 -0.983 2.722; C 2.617 -0.436 0.516; O 1.289 -0.304 0.999; H 3.249 0.321 0.987; H 2.998 -1.427 0.775; H 2.670 -0.311 -0.572"}}, {"species": "Si(OMe)2⁺", "spin": "doublet", "⟨S²⟩_in_ωB97M-V": 0.75, "starts_relaxed": {"by the learned potential": 22, "by DFT": 3}, "in_ωB97X-D3(BJ)": {"parts": [{"part": "Si", "count": 1, "Hirshfeld_charge_e": 0.81, "Hirshfeld_spin": 0.71}, {"part": "OMe", "count": 2, "distances_Å": {"Si–O": 1.565}, "Hirshfeld_charge_e": 0.1, "Hirshfeld_spin": 0.14}], "angles_degrees": {"O–Si–O": [117]}, "zero_point_energy_eV": 2.33, "atoms_Å": "Si 0.000 0.000 0.000; C -2.566 0.409 1.149; O -1.538 -0.116 0.263; H -3.004 -0.445 1.660; H -3.300 0.904 0.518; H -2.128 1.107 1.861; C 1.869 -1.132 -1.816; O 0.597 -0.859 -1.164; H 2.663 -0.552 -1.350; H 2.051 -2.199 -1.711; H 1.749 -0.859 -2.862"}}], "run_times": ["search over shapes, conformers and spins, with the learned potential OrbMol-v2, 2 runs (6 to 11 atoms): 20 to 39 s each on 4 vCPUs (AMD EPYC).", "ωB97X-D3(BJ) relaxations of a neutral species, with its vibrations, and its single points in four functionals and with spin–orbit coupling, and its ions at that structure, its Hartree–Fock orbitals and its dipole in small fields, in PySCF, 3 runs (5 to 11 atoms): 64 to 525 s each on 4 vCPUs (AMD EPYC).", "CCSD(T) in a quadruple-zeta basis, in PySCF, 3 runs (11 atoms): 109 to 730 s each on 8 vCPUs (AMD EPYC, Intel Xeon).", "search over the ions' shapes, conformers and spins, with the learned potential OrbMol-v2, 3 runs (5 to 11 atoms): 23 to 35 s each on 4 vCPUs (AMD EPYC).", "ωB97X-D3(BJ) relaxations of a cation, with its vibrations, and its single points in four functionals and with spin–orbit coupling, in PySCF, 3 runs (5 to 11 atoms): 71 to 1,006 s each on 4 vCPUs (AMD EPYC).", "ωB97X-D3(BJ) relaxations of an anion, in PySCF (11 atoms): 1,021 s on 4 vCPUs (AMD EPYC).", "CCSD(T) in a quadruple-zeta basis, in PySCF, 6 runs (5 to 6 atoms): 11 to 131 s each on 4 vCPUs (AMD EPYC).", "ωB97X-D3(BJ) relaxations of an anion, with its vibrations, and its single points in four functionals and with spin–orbit coupling, in PySCF, 2 runs (5 to 6 atoms): 70 to 269 s each on 4 vCPUs (AMD EPYC).", "a repeat of a neutral's Hartree–Fock orbitals, in PySCF (11 atoms): 8 s on 16 vCPUs (AMD EPYC)."]}